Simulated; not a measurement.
{"title": "On bare rutile SnO₂(110), Zn(CH₃)₂ converts the oxide: one Sn atom leaves with CH₃ ligands, and the rest of the reagent stays", "sort": "conversion", "process": "A model of a step in thermal atomic layer etching. Materials and reagents are varied systematically, so this pair needn't be a known or workable etch.", "surface": "bare rutile SnO₂(110). The reacting atom is one of the top Sn atoms, chosen for its low coordination. It starts with 5 O as neighbours.", "notation": "Each energy is that of its equation's right side less the left, so it's negative where energy is released. What isn't in square brackets is a gas.", "series": [{"series": "On oxides, Zn(CH₃)₂ converts the oxide: a metal atom leaves with CH₃ ligands, and the rest of the reagent stays", "what_changes": "the surface", "here": "bare rutile SnO₂(110)"}, {"series": "On the (110) face of a rutile dioxide, Zn(CH₃)₂ converts the oxide: a metal atom leaves with CH₃ ligands, and the rest of the reagent stays", "what_changes": "the compound", "here": "SnO₂"}, {"series": "On bare rutile SnO₂(110), a reagent converts the oxide: one Sn atom leaves with CH₃ ligands, and the rest of the reagent stays", "what_changes": "the reagent", "here": "Zn(CH₃)₂"}], "method": {"slab": "The slab was cut from the bulk crystal, with 4 trilayers, of which the lowest 2 are held. Its back is bare and relaxed. For this record DFT relaxed all but the 72 held atoms of the slab's 144 (Sn₄₈O₉₆), in a periodic cell of 11.71 by 11.71 Å at 70° (1.29 nm²) that is 32.5 Å high.", "dft": "Plane-wave PAW DFT in our DFT code, with a cutoff of 570 eV (around which the plane waves fade out), the Γ point alone, Gaussian smearing of 0.02 eV and a dipole correction. Each gas is one molecule in a box, at the same cutoff. Structures were converged on r²SCAN+rVV10's own forces, to 0.03 eV/Å unless a doubt says otherwise, by our optimiser, in which a learned potential only chooses the next point. Each energy is then a single point with a search for lower electronic states, magnetic ones included. The values in HSE06-D3(BJ), rev-vdW-DF2, RPBE and ωB97M-V are such single points on r²SCAN+rVV10's structures, and not those methods' own minima or saddles. RPBE has no dispersion term, so can put a state that dispersion binds, as it does a large adsorbed molecule, far too high.", "search": "Each changed surface was searched with the potential PET-MAD-S 1.6, learned from r²SCAN without spin, with D3(BJ) added, in 480 relaxations from random starts, short hot dynamics, ligands placed anew and hops of anions. Only forms in which every ligand is whole and bonded to some metal atom or the new centre, and no other metal atom has moved by over 1.6 Å, were counted. Those counts include a deeper search, from new starts and with more moves of anions, for the surface with 2 Zn in place of its Sn atom. Molecules' shapes and spins were searched with the learned potential OrbMol-v2. DFT relaxed the lowest one or few of each, and its own lowest is given. A lower form may exist."}, "known_errors": ["This sort of step hasn't been checked against measurements on surfaces.", "A search with twice the effort and another seed led DFT to a form of one of the changed surfaces over 0.1 eV lower in 11 of 46 repeated cases (by up to 1.33 eV). Those repeats were made without any deeper search. On halides, slabs with 1.5 to 2.1 times the atoms changed 12 cases' energies by 0.076 eV on average (2.1% of their mean size), and by at most 0.22. VASP, on the same structures and where it found the same total moments, changed 26 cases' energies by 0.035 eV on average (1.3% of their mean size), and by at most 0.18. A finer k-mesh changed 24 cases' energies by 0.007 eV on average (0.2% of their mean size), and by at most 0.08.", "With two or more ligands on the atom, one search alone can miss a far lower form. ", "Molecules and crystals passed our check of the changes between like cases, against measured or tabulated enthalpies, which include the vibrations that these energies lack. r²SCAN+rVV10's mean errors, with their shares of the enthalpies' mean size, were 0.17 eV (5%) for 19 sublimations of halides, 0.10 eV (9%) for 13 gaseous dimers and adducts, 0.31 eV (33%) for 9 gas reactions that each exchange two to four F for Cl (half of it from InF₃ alone) and 0.33 eV (35%) for 4 reactions that form gaseous acetylacetonates. In the first two groups its values mostly lie above the enthalpies. On r²SCAN+rVV10's structures the four shares were 4, 8, 50 and 52% in HSE06-D3(BJ); 11, 10, 39 and 46% in rev-vdW-DF2; 43, 42, 41 and 53% in RPBE; 4, 5, 35 and 24% in ωB97M-V.", "Energies are electronic ones, extrapolated to no smearing, with no zero-point, thermal or entropy terms and no spin–orbit coupling. They hold for this slab and coverage, and the slab's size wasn't varied for this case.", "These are differences between minima. No barrier was calculated, nor any decomposition of the ligands, and each gas is the one written molecule, though some would condense or form larger ones.", "A conversion counts from the free reagent and the bare surface, so it includes the binding of all that stays. The merely adsorbed reagent may lie far lower, so a negative value doesn't show that the oxide is etched."], "doubts": ["Binding on this face changes with the number of layers. On the bare slab, split water is bound about 0.1 eV (6%) more weakly than with five or six."], "values": [{"quantity": "energy of the conversion", "definition": "[the starting surface] + 2 Zn(CH₃)₂ → [the surface with 2 Zn in place of its Sn atom] + Sn(CH₃)₄", "eV": {"r²SCAN+rVV10": -1.96, "HSE06-D3(BJ)": -2.08, "rev-vdW-DF2": -1.28, "RPBE": -0.43, "ωB97M-V": -1.97}, "agreement": "The 4 methods with dispersion agree on the sign, and span 0.80 eV, or 41% of r²SCAN+rVV10's value. RPBE, without dispersion, has the same sign as r²SCAN+rVV10."}], "states": {"about": "All of these are r²SCAN+rVV10's, unless a key names another method. An atom's number is its place in the cell, and a bonded neighbour is any atom within about 1.3 times the sum of the covalent radii. A slab's gap and edges are those of the whole thin slab at its k-points, surface states and underside included, so they aren't the material's own. Where a molecule has no bound empty level, its LUMO is a state of its box. The dipole is the whole cell's, and is positive where its positive end is on top. Numbers differ from state to state. Positions are those of the reacting atom, its ligands and their bonded neighbours, or of the atoms around a vacancy, with the vacuum along +z.", "each": [{"state": "the starting surface", "formula": "Sn₄₈O₉₆", "bonded_neighbours_Å": {"Sn116": "O104 1.98, O127 2.05, O128 2.05, O134 2.05, O133 2.05"}, "bonds_that_tie_it_to_the_surface_Å": {"Sn116": [1.98, 2.05, 2.05, 2.05, 2.05]}, "bader_charges_e": {"Sn116": 2.53}, "gap_eV": {"r²SCAN+rVV10": 1.44, "HSE06-D3(BJ)": 2.43}, "band_edges_from_the_vacuum_eV": {"r²SCAN+rVV10": {"highest_filled": -7.84, "lowest_empty": -6.4}, "HSE06-D3(BJ)": {"highest_filled": -8.65, "lowest_empty": -6.22}}, "dipole_e_Å": -0.02, "positions_Å": "O104 12.41 4.58 15.33; Sn116 12.40 4.58 17.31; O127 10.38 4.69 17.60; O128 13.00 6.52 17.60; O133 11.81 2.64 17.60; O134 14.43 4.48 17.60"}, {"state": "Zn(CH₃)₂", "formula": "ZnC₂H₆", "bonded_neighbours_Å": {"Zn1": "C2 1.91, C6 1.91"}, "bader_charges_e": {"Zn1": 0.8, "C6": -0.37}}, {"state": "the surface with 2 Zn in place of its Sn atom", "formula": "Sn₄₇Zn₂O₉₆", "other_starts_relaxed_by_dft_lie_higher_by_eV": [0.04], "bonded_neighbours_Å": {"Zn144": "O126 1.91, O127 1.91, O104 1.94, O113 2.01", "Zn145": "O132 1.91, O133 1.91, O104 1.94, O110 2.01"}, "bonds_that_tie_it_to_the_surface_Å": {"Zn144": [1.91, 1.91, 1.94, 2.01], "Zn145": [1.91, 1.91, 1.94, 2.01]}, "bader_charges_e": {"Zn144": 1.3, "Zn145": 1.3}, "gap_eV": {"r²SCAN+rVV10": 1.4, "HSE06-D3(BJ)": 2.4}, "band_edges_from_the_vacuum_eV": {"r²SCAN+rVV10": {"highest_filled": -7.99, "lowest_empty": -6.59}, "HSE06-D3(BJ)": {"highest_filled": -8.82, "lowest_empty": -6.42}}, "dipole_e_Å": -0.2, "positions_Å": "O104 12.41 4.58 15.31; O110 14.26 1.93 16.27; O113 10.54 7.24 16.26; O126 10.22 4.71 17.60; O127 13.04 6.67 17.60; O132 11.77 2.49 17.60; O133 14.59 4.46 17.60; Zn144 11.66 5.65 16.76; Zn145 13.15 3.52 16.76"}, {"state": "Sn(CH₃)₄", "formula": "SnC₄H₁₂", "bonded_neighbours_Å": {"Sn1": "C14 2.15, C6 2.15, C10 2.15, C2 2.15"}, "bader_charges_e": {"Sn1": 1.61, "C2": -0.39, "C6": -0.39, "C10": -0.39, "C14": -0.39}, "homo_lumo_gap_eV": {"r²SCAN+rVV10": 6.39, "HSE06-D3(BJ)": 6.62}, "positions_Å": "Sn1 8.67 8.25 9.00; C2 9.98 7.96 10.68; H3 10.98 8.34 10.45; H4 9.60 8.49 11.55; H5 10.06 6.90 10.92; C6 6.70 7.53 9.50; H7 6.03 7.64 8.65; H8 6.74 6.47 9.77; H9 6.29 8.09 10.34; C10 8.56 10.34 8.51; H11 7.89 10.50 7.67; H12 8.20 10.91 9.37; H13 9.55 10.72 8.24; C14 9.42 7.16 7.30; H15 9.51 6.10 7.54; H16 8.75 7.27 6.45; H17 10.41 7.53 7.02"}]}, "run_times": ["r²SCAN+rVV10 relaxation in our DFT code, with the learned potential PET-MAD choosing the steps, 3 runs (144 to 145 atoms): 68 to 132 s each on 16 vCPUs (AMD EPYC, Intel Xeon).", "r²SCAN+rVV10 single point in our DFT code, with a search for lower electronic states, 3 runs (144 to 145 atoms): 75 to 210 s each on 16 vCPUs (AMD EPYC, Intel Xeon).", "search for low forms with the learned potential PET-MAD and D3(BJ), 4 runs (145 to 147 atoms): 2,879 to 5,341 s each on 16 vCPUs (AMD EPYC, Intel Xeon).", "search for low forms with the learned potential PET-MAD and D3(BJ) (144 atoms): 1,638 s on 32 vCPUs (Intel Xeon).", "rev-vdW-DF2 single point in our DFT code, with a search for lower electronic states, 2 runs (144 to 145 atoms): 55 to 87 s each on 16 vCPUs (AMD EPYC, Intel Xeon).", "RPBE single point in our DFT code, with a search for lower electronic states, 2 runs (144 to 145 atoms): 53 to 83 s each on 16 vCPUs (AMD EPYC, Intel Xeon).", "HSE06-D3(BJ) single point in our DFT code, with a search for lower electronic states (144 atoms): 14 s on one H200.", "ωB97M-V single point in our DFT code, with a search for lower electronic states (144 atoms): 31 s on one H200.", "search for a molecule's low forms with the learned potential OrbMol-v2, 2 runs (9 to 17 atoms): 13 to 56 s each on 8 vCPUs (AMD EPYC, Intel Xeon).", "r²SCAN+rVV10 relaxation of a molecule in our DFT code, with the learned potential OrbMol-v2 choosing the steps, 2 runs (9 to 17 atoms): 20 to 38 s each on 16 vCPUs (AMD EPYC).", "r²SCAN+rVV10 single point of a molecule in our DFT code, with a search for lower electronic states, 2 runs (9 to 17 atoms): 43 to 147 s each on 8 vCPUs (AMD EPYC, AMD EPYC 9755).", "rev-vdW-DF2 single point of a molecule in our DFT code, with a search for lower electronic states, 2 runs (9 to 17 atoms): 28 to 106 s each on 8 vCPUs (AMD EPYC, AMD EPYC 9755).", "RPBE single point of a molecule in our DFT code, with a search for lower electronic states, 2 runs (9 to 17 atoms): 15 to 48 s each on 8 vCPUs (AMD EPYC, AMD EPYC 9755).", "HSE06-D3(BJ) single point of a molecule in our DFT code, with a search for lower electronic states (9 atoms): 36 s on 8 vCPUs (AMD EPYC).", "a run of our DFT code that needed more memory (9 atoms): 50 s on 8 vCPUs (AMD EPYC).", "ωB97M-V single point of a molecule in our DFT code, with a search for lower electronic states (9 atoms): 18 s on one H200.", "HSE06-D3(BJ) single point in our DFT code, with a search for lower electronic states (145 atoms): 17 s on one H100.", "ωB97M-V single point in our DFT code, with a search for lower electronic states (145 atoms): 37 s on one H100.", "HSE06-D3(BJ) single point of a molecule in our DFT code, with a search for lower electronic states (17 atoms): 37 s on 16 vCPUs (AMD EPYC).", "ωB97M-V single point of a molecule in our DFT code, with a search for lower electronic states (17 atoms): 197 s on 16 vCPUs (Intel Xeon)."]}